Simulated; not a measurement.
{"formula": "C6H11Cl13N2Zn6", "space_group": "C2", "property": "relaxed structure and formation energy", "method": {"name": "r²SCAN+rVV10", "program": "dft", "known_error": "On molecular and organic crystals with hydrogen in our tests, none with a Hubbard U, it put 14 formation energies 0.1 eV per atom below their measured enthalpies, and made volumes 5% too small, on average. Its competing phases and elements may have used any of our builds. Put on one zero, their energies agreed within 0.13 meV per atom in nine of ten, but about one magnetic run in fifty ended in another state."}, "notes": ["The hull is built from a list of measured and predicted phases of these elements, in the same method. Most of those were relaxed by a learned potential and then loosely by DFT, which in a few left the potential's cell as it was.", "The formation energy leaves out zero-point energy, which matters with so much hydrogen.", "An organic compound can lie far above the hull and still keep, since its bonds change only over high barriers.", "The groups are judged by their atoms' distances, and leave out bonds to metals.", "A label such as N1 counts that element's sites, in the structure's order.", "The formation energy is relative to N₂ molecules, H₂ molecules, hcp Zn, graphite and Cl₂ molecules.", "Our list of phases has no other structure of this formula, so none was compared.", "The gap in r²SCAN+rVV10 is typically 20 to 30% too narrow, by our tests."], "structure": {"cell": {"a": 16.569, "b": 9.128, "c": 17.616, "beta": 108.12}, "sites": [["N", "4c", 0.0259, 0.0023, 0.2517], ["N", "4c", 0.0389, 0.209, 0.7528], ["H", "4c", -0.0025, 0.7467, 0.1682], ["H", "4c", 0.0182, 0.0676, 0.6508], ["H", "4c", 0.0564, 0.7384, 0.7597], ["H", "4c", 0.0487, 0.0167, 0.1382], ["H", "4c", 0.0306, 0.3971, 0.683], ["H", "4c", 0.0356, 0.2809, 0.8678], ["H", "4c", 0.036, 0.631, 0.252], ["H", "4c", 0.0713, 0.851, 0.3423], ["H", "4c", 0.1058, 0.4046, 0.7801], ["H", "4c", 0.1251, 0.8559, 0.2703], ["H", "4c", 0.1284, 0.2984, 0.7049], ["Zn", "4c", 0.1112, 0.4706, 0.5314], ["Zn", "4c", 0.115, 0.6504, 0.0399], ["Zn", "4c", 0.2128, 0.3299, 0.1501], ["Zn", "4c", 0.1997, 0.7933, 0.6439], ["Zn", "4c", 0.2236, 0.99, 0.0294], ["Zn", "4c", 0.2232, 0.1298, 0.5266], ["C", "4c", 0.0117, 0.0893, 0.7089], ["C", "4c", 0.0224, 0.0675, 0.1804], ["C", "4c", 0.0061, 0.7365, 0.2319], ["C", "4c", 0.0184, 0.1975, 0.8224], ["C", "4c", 0.0625, 0.858, 0.2784], ["C", "4c", 0.0784, 0.3354, 0.7283], ["Cl", "2a", 0, 0.8042, 0], ["Cl", "2b", 0, 0.3084, 0.5], ["Cl", "4c", 0.0911, 0.4755, 0.1205], ["Cl", "4c", 0.0773, 0.6501, 0.6043], ["Cl", "4c", 0.1319, 0.949, 0.5219], ["Cl", "4c", 0.1371, 0.175, 0.0324], ["Cl", "4c", 0.1347, 0.5463, 0.9303], ["Cl", "4c", 0.1364, 0.5668, 0.4229], ["Cl", "4c", 0.1898, 0.2021, 0.3963], ["Cl", "4c", 0.1829, 0.9202, 0.8991], ["Cl", "4c", 0.2223, 0.7954, 0.1117], ["Cl", "4c", 0.2214, 0.3315, 0.6039], ["Cl", "4c", 0.2483, 0.134, 0.231], ["Cl", "4c", 0.223, 0.99, 0.7242]], "relaxed_in": "r²SCAN+rVV10", "before_relaxation": {"source": "a measured one from the Crystallography Open Database", "space_group": "C2", "cell": {"a": 16.655, "b": 9.245, "c": 17.908, "beta": 107.51}, "sites": [["N", "4c", 0.0266, 0, 0.247], ["N", "4c", 0.0467, 0.211, 0.7545], ["H", "4c", 0.004, 0.763, 0.1754], ["H", "4c", 0.0128, 0.0696, 0.6567], ["H", "4c", 0.0258, 0.7236, 0.75], ["H", "4c", 0.0337, 0.0316, 0.1317], ["H", "4c", 0.0412, 0.3705, 0.683], ["H", "4c", 0.0473, 0.2646, 0.8699], ["H", "4c", 0.0612, 0.661, 0.2427], ["H", "4c", 0.0741, 0.8606, 0.3293], ["H", "4c", 0.0982, 0.401, 0.7709], ["H", "4c", 0.1239, 0.8745, 0.266], ["H", "4c", 0.1321, 0.2974, 0.7154], ["Zn", "4c", 0.1134, 0.482, 0.5364], ["Zn", "4c", 0.1135, 0.6336, 0.0361], ["Zn", "4c", 0.2044, 0.3115, 0.1442], ["Zn", "4c", 0.2047, 0.8048, 0.6441], ["Zn", "4c", 0.2232, 0.9741, 0.0276], ["Zn", "4c", 0.2236, 0.1411, 0.528], ["C", "4c", 0.0113, 0.0887, 0.7084], ["C", "4c", 0.0147, 0.0675, 0.1732], ["C", "4c", 0.023, 0.7443, 0.2318], ["C", "4c", 0.0306, 0.1979, 0.8277], ["C", "4c", 0.0671, 0.871, 0.2726], ["C", "4c", 0.0821, 0.3284, 0.7291], ["Cl", "2a", 0, 0.786, 0], ["Cl", "2b", 0, 0.3273, 0.5], ["Cl", "4c", 0.0854, 0.4567, 0.1126], ["Cl", "4c", 0.0858, 0.6574, 0.6123], ["Cl", "4c", 0.1345, 0.9597, 0.5276], ["Cl", "4c", 0.1351, 0.1546, 0.0282], ["Cl", "4c", 0.1372, 0.5354, 0.9285], ["Cl", "4c", 0.1367, 0.5776, 0.428], ["Cl", "4c", 0.189, 0.2101, 0.3996], ["Cl", "4c", 0.1895, 0.9047, 0.8996], ["Cl", "4c", 0.2194, 0.7794, 0.1057], ["Cl", "4c", 0.2195, 0.3369, 0.6055], ["Cl", "4c", 0.2343, 0.1286, 0.2283], ["Cl", "4c", 0.2344, 0.9866, 0.7286]]}}, "values": {"formation_energy_eV_per_atom": -0.786, "energy_above_hull_meV_per_atom": 89, "cohesive_energy_eV_per_atom": 3.65, "band_gap_eV": 4.4, "gap_is_direct": true, "least_direct_gap_eV": 4.4, "density_g_per_cm3": 2.53, "volume_Å3_per_atom": 16.66, "magnetic_order": "none", "covalent_groups_of_non_metals_per_formula_unit": {"C6H11N2": 1}, "dimensions_of_bonding": 3, "is_polar": true, "nearest_neighbours_Å": {"H–C": 1.08, "N–C": 1.33, "Zn–Cl": 2.22}, "neighbours": {"N1 and N2": "3 C at 1.33 to 1.47 Å", "H1, H2, H3, H4, H5, H6, H7, H8, H9, H10 and H11": "1 C at 1.08 to 1.09 Å", "Zn1, Zn2, Zn5 and Zn6": "4 Cl at 2.22 to 2.30 Å [ZnCl₄ tetrahedron, angles 100 to 119°]", "Zn3 and Zn4": "5 Cl at 2.24 to 2.59 Å [ZnCl₅ trigonal bipyramid]", "C1": "1 H at 1.08 Å and 2 N at 1.33 Å (N–C–N 108°)", "C2 and C4": "1 H at 1.08 Å, 1 C at 1.36 Å and 1 N at 1.37 Å (C–C–N 107°)", "C3": "3 H at 1.09 Å and 1 C at 1.52 Å", "C5": "2 H at 1.09 Å (108° apart), 1 N at 1.47 Å and 1 C at 1.52 Å (N–C–C 111°)", "C6": "3 H at 1.09 Å and 1 N at 1.46 Å", "Cl1, Cl2, Cl3, Cl4, Cl7, Cl8, Cl9, Cl10, Cl11 and Cl12": "2 Zn at 2.25 to 2.33 Å (100 to 117° apart)", "Cl5, Cl6, Cl13 and Cl14": "2 Zn (1 at 2.22 to 2.25 and 1 at 2.50 to 2.59 Å) (92 to 107° apart)"}, "shortest_distances_of_other_pairs_Å": {"Zn–Zn": 3.48}, "lowest_mixture_of_other_formulas": [{"formula": "ZnCl2", "space_group": "P4_2/nmc", "share_of_atoms": 0.434, "formation_energy_eV_per_atom": -1.424, "structure_is_from": "the Materials Project"}, {"formula": "NH4Cl", "space_group": "P-43m", "share_of_atoms": 0.158, "formation_energy_eV_per_atom": -0.706, "structure_is_from": "the Materials Project"}, {"formula": "Zn(NH3)2Cl2", "space_group": "Ima2", "share_of_atoms": 0.145, "formation_energy_eV_per_atom": -0.771, "structure_is_by_analogy": true}, {"formula": "CH4", "space_group": "I-43m", "share_of_atoms": 0.132, "formation_energy_eV_per_atom": -0.258, "structure_is_from": "the Materials Project"}, {"formula": "C", "share_of_atoms": 0.132}], "energy_above_that_mixture_meV_per_atom": 89}, "measured": ["The calculation began from the structure of COD 4325353 (doi:10.1021/ic200586u).", "Measured: volume 17.30 Å³/atom (120 K, diffraction)."], "notes_on_the_results": {"notes": ["DFT reaches this structure both by itself and after a learned potential has taken the relaxation's first steps. No distortion of lower symmetry was looked for, except any that an order of spins or orbitals brings, so the crystal may be unstable against one.", "Through their 4 Cl, Zn1, Zn2, Zn5 and Zn6 each share corners with 4 Zn (Zn–Cl–Zn 100 to 117°). Through their 5 Cl, Zn3 and Zn4 each share an edge with 1 Zn, and corners with 3 Zn (Zn–Cl–Zn 103 to 117°). That count leaves out N and C.", "The relaxed crystal is itself among the listed phases, and the Materials Project or the COD lists a sample in its space group.", "No moments survive from a start with parallel spins.", "The band gap is direct, at Γ."]}, "run_times": {"relaxation_and_ground_state": ["The learned potential PET-MAD, first guess at the structure, which DFT may not use (76 atoms): 30 s on 4 vCPUs (AMD EPYC).", "r²SCAN+rVV10 single point, 2 runs (76 atoms, 9 k-points, spin-polarised): 31 to 32 s each on 16 vCPUs (AMD EPYC).", "r²SCAN+rVV10 relaxation, 3 runs (76 atoms): from 44 s (9 k-points, 9 steps) to 61 s (9 k-points, 11 steps) on 16 vCPUs (AMD EPYC), summing to 2.6 min.", "r²SCAN+rVV10 single point with band energies, 2 runs (76 atoms, 15 k-points): 29 s (bands at 5 k-points) and 46 s (bands at 32 k-points) on 16 vCPUs (AMD EPYC).", "Together these used 80 vCPU-minutes."]}}